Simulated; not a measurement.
{"formula": "CaBiO3", "space_group": "C2/c", "property": "lattice thermal conductivity", "of": {"temperature_K": 300}, "method": {"name": "harmonic phonons by finite displacements in r²SCAN", "program": "Our DFT code for the forces and phonopy 4.13 for the interpolation, with our own scripts for the force constants and sums", "known_error": "In our tests of r²SCAN, 11 of 136 crystals with a measured structure had an imaginary mode, and in 7 crystals whose lowest mode was at 20i to 73i cm⁻¹, VASP's lay within 9 cm⁻¹ of it."}, "notes": ["Wavevectors q are in the reciprocal axes of the conventional cell.", "The vibrations are calculated without spin–orbit coupling, which can shift them with such heavy atoms.", "The remaining notes are on the crystal's structure and ground state.", "The gap in r²SCAN is typically 20 to 30% too narrow, by our tests."], "caution": "Some of these results are doubtful; see the notes after them.", "structure": {"cell": {"a": 10.481, "b": 5.914, "c": 10.019, "beta": 110.29}, "sites": [["Ca", "8f", 0.1439, 0.1821, 0.6238], ["Bi", "4c", 0.25, 0.25, 0], ["Bi", "4e", 0, 0.2913, 0.25], ["O", "8f", 0.0695, 0.2267, 0.0521], ["O", "8f", 0.1572, 0.4344, 0.8097], ["O", "8f", 0.1883, 0.057, 0.3906]], "relaxed_in": "r²SCAN", "starting_structure": "a calculated one from the Alexandria database"}, "values": {"conductivity_W_per_m_K": null}, "ground_state": {"method": "r²SCAN", "program": "our DFT code", "energy_above_hull_meV_per_atom": 39, "magnetic_order": "none"}, "notes_on_the_results": {"notes": ["No conductivity was calculated, since the Boltzmann equation needs every phonon to be real.", "There are imaginary modes at 1 of the 6 wavevectors that were calculated. The lowest calculated mode is 18i cm⁻¹ at q = (1/2, 1/2, 0). It has 41% of its kinetic energy on Bi, 39% on O and 20% on Ca. O moves furthest. So the crystal would probably distort at 0 K, unless zero-point motion prevents it. Heat can make such a structure stable, which harmonic phonons can't show.", "The remaining notes are on the crystal's structure and ground state.", "Another structure of this formula, one from OQMD in space group R3, lies 39 meV per atom below the crystal."]}, "run_times": {"this_property": ["Our DFT code, r²SCAN single point, 147 runs: from 16 s (20 atoms, 120 k-points) to 92 s (40 atoms, 60 k-points) on 16 vCPUs (Intel Xeon), summing to 2.1 h.", "Our DFT code, r²SCAN DFPT permittivity and Born charges with their ground state (20 atoms, 81 k-points, further k-points of its own for the field's response): 68 s on 16 vCPUs (Intel Xeon).", "phonopy, phonon spectrum and thermal properties from given force constants (20 atoms): 8 s on 4 vCPUs (AMD EPYC).", "phonopy, phonon density of states from given force constants (20 atoms): 4 s on 4 vCPUs (AMD EPYC).", "Together these used 34 vCPU-hours."]}}